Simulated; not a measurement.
{"formula": "Pb2Bi2Te4S", "space_group": "P-3m1", "property": "electric field gradients and quadrupole couplings", "method": {"name": "r²SCAN+rVV10", "program": "dft", "known_error": "In our tests on 74 crystals, 83 quadrupole couplings of various elements lay typically 10% from the measured ones, and within 25% four times in five, though small ones can be far off."}, "notes": ["The gradients are for atoms at rest. Vzz is the tensor's principal value of largest size. A coupling is the size of eQVzz/h, for the isotope's tabulated quadrupole moment Q (Stone, IAEA, INDC(NDS)-0833, 2021, and for Bi arXiv:2503.19488). A site's number counts its element's sites in the structure's order. The gradients are calculated with harder PAW data than usual, which can change the gradients at elements other than Bi by about a tenth.", "Spin–orbit coupling is left out, which can move the gradients at and beside Pb, Bi and Te. In our tests it moved some heavy elements' by next to nothing, and Bi's in Bi₂Se₃ by over half.", "The remaining notes are on the crystal's structure and ground state.", "The ground state's two gaps alone don't show whether spin–orbit coupling has inverted the bands.", "Without spin–orbit coupling, the gap in r²SCAN+rVV10 of a compound of Pb, Bi or Po can be far wider than the real one, as it is in PbTe and Bi₂Te₃.", "With spin–orbit coupling a gap in r²SCAN+rVV10 is usually too narrow, unless the bands are inverted, so it needn't be nearer the real one than the gap without."], "structure": {"cell": {"a": 4.394, "c": 17.651}, "sites": [["Pb", "2d", "1/3", "2/3", 0.0914], ["Bi", "2c", 0, 0, 0.3189], ["Te", "2d", "1/3", "2/3", 0.4154], ["Te", "2d", "1/3", "2/3", 0.797], ["S", "1a", 0, 0, 0]], "relaxed_in": "r²SCAN+rVV10", "starting_structure": "a calculated one, made by putting other elements into a structure from the Materials Project or the Crystallography Open Database and relaxing it with the learned potential PET-OMat"}, "values": {"sites": {"Pb": {"Vzz_1e21_V_per_m2": -0.6, "asymmetry": 0.0}, "Bi": {"Vzz_1e21_V_per_m2": 2.48, "asymmetry": 0.0, "Vzz_axis": "along c", "isotope": "209Bi", "quadrupole_coupling_size_MHz": 25.3, "highest_NQR_line_MHz": 4.21}, "Te1": {"Vzz_1e21_V_per_m2": -5.17, "asymmetry": 0.0}, "Te2": {"Vzz_1e21_V_per_m2": 9.32, "asymmetry": 0.0}, "S": {"Vzz_1e21_V_per_m2": -2.05, "asymmetry": 0.0, "isotope": "33S", "quadrupole_coupling_size_MHz": 3.44, "highest_NQR_line_MHz": 1.72}}}, "ground_state": {"method": "r²SCAN+rVV10", "program": "dft", "energy_above_hull_meV_per_atom": 10, "magnetic_order": "none"}, "notes_on_the_results": {"notes": ["By Löwdin's projections, Bi's p orbital along the axis of Vzz holds 0.86 electrons, and the two across it 0.87 each on average. These counts move charge from anions to cations, so they compare only between sites with like neighbours, and to about 0.03 electron. In our tests an imbalance of under 0.2 electron followed the gradient poorly."]}, "run_times": {"this_property": ["r²SCAN+rVV10 single point with electric field gradients (9 atoms, 225 k-points, 800 eV cutoff): 60 s on 4 vCPUs (Intel Xeon).", "r²SCAN+rVV10 single point (9 atoms, 225 k-points): 40 s on 4 vCPUs (Intel Xeon).", "Together these used 6.7 vCPU-minutes."]}}